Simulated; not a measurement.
{"formula": "GdTlPo2", "space_group": "R-3m", "property": "refractive index and optical absorption", "method": {"name": "r²SCAN+rVV10 by independent particles, moved to HSE06's gap, without excitons, local fields, phonons or spin–orbit coupling", "program": "dft", "known_error": "In our test on PbTe, whose gap spin–orbit coupling nearly closes, this method falsely made it a solar cell of 28% efficiency."}, "notes": ["In a magnet one shift for all transitions is crude, and those within an ion's own shell, which colour many such crystals, are missing. With Tl and Po, spin–orbit coupling could lower the edge by anything from almost nothing to about 1.2 eV, and no value from this spectrum is corrected for that. If p, d or f levels of Tl and Po form a band edge, spin–orbit coupling mixes them, which can brighten a weak or forbidden transition, though not one that parity forbids, and can shrink the spread between polarisations. r²SCAN+rVV10 misplaces the f levels of Gd, so the transitions from or to them are unreliable.", "Spin–orbit coupling, which is left out, may change the gap and this spectrum.", "The onsets share the error of HSE06's gap. In our tests on 56 compounds of Tl, Pb or Bi, HSE06 without spin–orbit coupling missed the measured gap by 0.5 eV on average, and was usually too wide.", "The remaining notes are on the crystal's structure and ground state.", "Nearly all the compounds of Po from which the hull is built are copies of like elements' compounds, so a missing competing phase is likelier than usual.", "The ground state's two gaps alone don't show whether spin–orbit coupling has inverted the bands.", "Without spin–orbit coupling, the gap in r²SCAN+rVV10 of a compound of Pb, Bi or Po can be far wider than the real one, as it is in PbTe and Bi₂Te₃.", "With spin–orbit coupling a gap in r²SCAN+rVV10 is usually too narrow, unless the bands are inverted, so it needn't be nearer the real one than the gap without.", "r²SCAN+rVV10 can choose the wrong magnetic order, or give one to a crystal that really has none."], "caution": "Some of these results are doubtful; see the notes after them.", "values": {"refractive_index_at_long_wavelengths": 3.29, "electronic_permittivity": 10.8, "refractive_index_at_589_nm": 4.17, "refractive_index_at_589_nm_by_polarisation": {"across c": 4.19, "along c": 4.14}, "birefringence_at_long_wavelengths": 0.029, "birefringence_at_589_nm": 0.089, "abbe_number": null, "onset_of_direct_absorption_at_1_per_μm_eV": 1.6, "onset_above_band_gap_eV": 0.79, "onset_of_direct_absorption_at_10_per_μm_eV": 2.3, "direct_absorption_at_589_nm_per_μm": 7.3, "efficiency_of_an_ideal_solar_cell_0.5_μm_thick_by_direct_absorption_percent": 13.7}, "structure": {"cell": {"a": 4.54, "c": 24.64}, "sites": [["Gd", "3a", 0, 0, 0], ["Tl", "3b", 0, 0, 0.5], ["Po", "6c", 0, 0, 0.2592]], "relaxed_in": "r²SCAN+rVV10", "starting_structure": "a guess, made by putting other elements into another crystal's structure, with its cell estimated from like compounds, by learned potentials and a fit to DFT's volumes"}, "ground_state": {"method": "r²SCAN+rVV10", "program": "dft", "energy_above_hull_meV_per_atom": 0, "magnetic_order": "antiferromagnetic"}, "notes_on_the_results": {"notes": ["Spin–orbit coupling takes much of r²SCAN+rVV10's gap, so this spectrum, which lacks it, may be far from the real one.", "Every transition is moved up by 0.09 eV, which makes the least direct gap 0.80 eV, as in HSE06. That is also its band gap.", "The transition across r²SCAN+rVV10's least direct gap is forbidden or nearly so: its Kane energy 2|p|²/m is under 0.01 eV. The first transition at that point whose mean Kane energy is 1 eV or more lies 0.77 eV higher.", "Direct absorption that is under 1 per μm, but can still matter in a thick piece, begins at the least direct gap of 0.80 eV.", "Some polarisation reaches 1 per μm at 1.57 eV, and at 1.82 eV all of them do, a spread of 0.25 eV. By axis, it is first reached at 1.58 eV across c and 1.81 eV along c.", "Up to 8 eV, the mean ε₂, smoothed by 0.1 eV, has peaks of 21 at 3.7 eV and 3.0 at 7.1 eV.", "Light of 589 nm lies above the direct gap, so the index there is the real part of a complex one, which we haven't tested and which can change fast with the wavelength. The mean index rises by 0.8663 from 656 to 486 nm, for an Abbe number of 3.7, which doesn't count, since the crystal absorbs at or near those wavelengths.", "Sunlight (AM1.5G) offers 54.2 mA/cm² above the band gap of 0.80 eV, of which a film 500 nm thick on a mirror, with no reflection at its front, absorbs 29.5. With only the radiative loss of a perfect absorber with that gap, a film's efficiency would be 13.7%.", "The order of its spins splits polarisations that the given structure makes alike, so the spread of the onsets is unsure, and the birefringence may owe something to that order."]}, "run_times": {"this_property": ["HSE06 single point with band energies (8 atoms, 30 k-points, bands at 6 k-points, spin-polarised): 56 s on 16 vCPUs (AMD EPYC).", "PBEsol+U single point (8 atoms, 10 k-points, spin-polarised): 12 s on 4 vCPUs (Intel Xeon).", "HSE06 single point (8 atoms, 30 k-points, spin-polarised): 50 s on 16 vCPUs (Intel Xeon).", "r²SCAN+rVV10 single point with independent-particle optics, 2 runs (8 atoms, 128 k-points, spin-polarised): 38 s (1 k-point for the optics, 39 empty bands) and 13 min (74 empty bands, k·p interpolation between the k-points) on 16 vCPUs (AMD EPYC).", "Together these used 4.2 vCPU-hours."]}}